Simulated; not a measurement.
{"formula": "La6IrPt2Br3", "space_group": "C2/m", "property": "plasma frequency and Fermi velocity", "method": {"name": "r²SCAN+rVV10", "program": "The DFT code and BoltzTraP2 26.3.1", "known_error": "In our tests on 28 metals, its plasma frequencies missed the measured ones by 13% in the median and were mostly too high, most of all in the magnets Fe and FeSn, at 1.7 and 2.6 times the measured."}, "notes": ["BoltzTraP2 interpolated the bands from 1288 irreducible k-points. The sums over the Fermi surface are at 300 K, without spin–orbit coupling. The plasma frequency is Drude's, unscreened. All electrons are taken to have one mean free path λ, which isn't calculated. Correlations that make electrons heavier are left out."], "values": {"plasma_frequency_eV": 2.46, "rms_fermi_velocity_1e5_m_per_s": 3.12, "resistivity_times_mean_free_path_1e-16_ohm_m2": 27.0, "lowest_plasma_frequency_eV": 1.13, "highest_plasma_frequency_eV": 3.21, "resistivity_times_mean_free_path_along_best_axis_1e-16_ohm_m2": 15.5, "resistivity_times_mean_free_path_along_worst_axis_1e-16_ohm_m2": 111}, "structure": {"cell": {"a": 7.417, "b": 12.533, "c": 8.173, "beta": 108.1}, "sites": [["La", "4i", 0.2642, 0, 0.7997], ["La", "8j", 0.2254, 0.1628, 0.2005], ["Ir", "2a", 0, 0, 0], ["Pt", "4g", 0, 0.3333, 0], ["Br", "2d", 0, 0.5, 0.5], ["Br", "4h", 0, 0.1666, 0.5]], "relaxed_in": "r²SCAN+rVV10", "starting_structure": "a calculated one from the Alexandria database"}, "ground_state": {"method": "r²SCAN+rVV10", "program": "dft", "energy_above_hull_meV_per_atom": 0, "magnetic_order": "none"}, "notes_on_the_results": {"notes": ["The plasma frequency is 3.21 eV along a, 2.56 along b and 1.13 normal to the ab plane, with a root mean square of 2.46. On their own k-mesh, these sums have 0.71 states per eV and atom at the Fermi level.", "The resistivity times λ is 15.5 × 10⁻¹⁶ Ω m² along a, 26.5 along b and 111 normal to the ab plane, with a harmonic mean of 27.0."]}, "run_times": {"this_property": ["r²SCAN+rVV10 single point with band energies, 7 runs (12 atoms, 160 k-points): from 28 s (bands at 63 k-points) to 1.9 min (bands at 1,288 k-points) on 16 vCPUs, summing to 6.4 min.", "BoltzTraP2, band interpolation and Boltzmann transport, 4 runs (12 atoms, 8 bands): from 2 s (63 irreducible k-points) to 7 s (1,288 irreducible k-points) on 4 vCPUs (AMD EPYC), summing to 14 s.", "Together these used 1.7 vCPU-hours."]}}